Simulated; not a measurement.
{"formula": "YAu2Bi", "space_group": "Fm-3m", "property": "optical response and colour of a metal", "method": {"name": "r²SCAN", "program": "dft", "known_error": "In our tests on 21 metals, its reflectance near 633 nm missed the measured one by 4 percentage points in the median, but by 19 to 28 in copper, TiN and AuAl₂, and in an earlier test by 38 in VN."}, "notes": ["The spectrum is that of independent particles, without local fields or spin–orbit coupling. The free electrons' damping isn't calculated, but taken as 0.1 eV. The transitions between bands are smeared by 0.1 eV, and their lifetimes, which would smooth peaks and dips, are left out.", "A reflectance is a flat surface's at normal incidence, and the colour is that of its mirror reflection in daylight. They and ε are means over polarisations. The film is free-standing and has that mean ε, and the sunlight is AM1.5G. The sphere is far smaller than the wavelength, and a value for a range is a mean over photon energy. The dip is the lowest clear local minimum from 390 to 750 nm, and its place is only rough.", "r²SCAN puts the filled d bands of Au too high, so any transitions from them begin too low, in a true metal by some tenths of an eV.", "The lowest plasmon is taken as the first energy at which ε₁ rises through zero with an ε₂ under 2, or under 5 if that zero is sharp. The strongest peak of energy loss can lie far higher. Over 8 eV ε₁ often grazes zero, so the plasmon can be many eV wide, and another zero could have counted. Its energy hasn't been tested against measurement."], "values": {"unscreened_plasma_energy_of_free_electrons_eV": 4.97, "lowest_plasmon_eV": 12.02, "interband_onset_eV": null, "reflectance_percent": {"450 nm": 71, "550 nm": 65, "633 nm": 64, "650 nm": 64}, "permittivity_at_633_nm": {"ε1": -8.7, "ε2": 22}, "dip_in_reflectance": {"wavelength_nm": 580, "reflectance_percent": 62}, "interband_ε2": {"0.5 eV": 97, "0.75 eV": 76, "1 eV": 48, "1.25 eV": 37, "1.5 eV": 24, "2 eV": 22, "3 eV": 6.2, "5 eV": 9.1}, "plasmonic_quality_−ε1/ε2_at_633_nm": 0.39, "colour_CIELAB": {"L*": 84, "a*": -1, "b*": -4, "C*": 4}, "sunlight_absorbed_by_an_opaque_piece_percent": 31, "daylight_through_a_10_nm_film_percent": 19, "absorption_of_a_small_sphere_in_water_um2_per_um3": {"400 to 700 nm": 17, "700 to 1350 nm": 4.1}, "mean_interband_ε2_from_800_to_2500_nm": 53}, "structure": {"cell": {"a": 7.157}, "sites": [["Y", "4a", 0, 0, 0], ["Au", "8c", 0.25, 0.25, 0.25], ["Bi", "4b", 0.5, 0.5, 0.5]], "relaxed_in": "r²SCAN", "starting_structure": "a calculated one from the Alexandria database"}, "ground_state": {"method": "r²SCAN", "program": "dft", "energy_above_hull_meV_per_atom": 102, "magnetic_order": "none"}, "notes_on_the_results": {"notes": ["The mean ε₁ first rises through zero at 4.33 eV, but with an ε₂ of 8.3 that is too damped to count as a plasmon. The lowest zero that is sharp, or has little loss, is the plasmon at 12.02 eV.", "Up to 8 eV, the mean ε₂ of the transitions between bands has a local peak of 9.7 at 4.6 eV. It is already over 1 at 0.3 eV, the lowest energy that is looked at, so no onset is given. A clear window, in which it stays under 1 just above the plasmon, is looked for only where the plasmon lies under 5 eV.", "Between 0.5 and 5 eV, a small sphere of it in water absorbs with its most prominent peak at 3.29 eV, where its cross-section for each volume is 53 μm² per μm³ and ε is −2.7 + 6.5i. The sphere's plasmon needs ε₁ near −3.5 and a small ε₂.", "The remaining notes are on the crystal's structure and ground state.", "Spin–orbit coupling takes the ground state's density of states at the Fermi level from 0.30 to 0.23 per eV per atom."]}, "run_times": {"this_property": ["r²SCAN single point with independent-particle optics (4 atoms, 9×9×9 k-mesh, 65 bands, k·p interpolation between the k-points): 26 s on 4 vCPUs (AMD EPYC)."]}}